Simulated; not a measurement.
{"material": "amorphous Si₉₅Zn₅ oxide", "family": "silicate glasses and oxynitrides", "design": {"base": "Si", "second": "Zn", "second_percent": 5, "third": null, "third_percent": 0, "fourth": null, "fourth_percent": 0, "nitrogen": 0}, "nominal_atomic_percent": {"O": 66.1, "Si": 32.2, "Zn": 1.69}, "method": "One cell of this glass, which learned potentials quenched from the melt and DFT then relaxed. One cell's values scatter about the glass's. Springs kept the hot anions from pairing. So fast a quench leaves more disorder than a real glass has, and the composition may really crystallise or unmix. VASP then calculated the cells in r²SCAN+rVV10 at one k-point, without spin. A cell counts as relaxed if no force is over 0.15 eV/Å. A learned potential proposes how the ions follow a strain or a field, and directions in which it slides are pinned. That can leave one cell's modulus a fifth too high. The moduli are Voigt's averages, an upper bound. Neighbours are counted within 1.32 times the cation's usual distance to its three nearest anions, and their means are over the cations. The mean bond length averages each kind of bond's median. The formation energy is from the elements' crystals and molecules, whose runs had their own cutoff and k-meshes, with no correction. The electrons' responses are plain r²SCAN's. The spectrum is of independent electrons on a finer mesh, with the empty bands raised by HSE06's shift. Tauc's line is fitted where α is 30,000 to 200,000 per cm, and no gap is given where it ends well below the cells' lowest transitions. The index is at 633 nm, from ε∞ in a finite field, with that spectrum's dispersion.", "check_against_measurements": {"summary": "Against measurements on dense films and bulk glasses of oxides and oxynitrides, this method's mean error, and its root-mean-square error in a change, were: density 1% low and 5% (45 cases); Young's modulus 18% low and 21% (29 cases); index 1% high and 3% (34 cases); dielectric constant κ 3% low and 37% (76 cases); Tauc gap 13% low and 23% (31 cases, and 1 with no value). Over amorphous materials of all sorts, they were 1% high and 2% for 50 bond lengths, and 1% high and 13% for 53 coordination numbers. No formation energy or thermal conductivity was compared.", "properties": {"density": {"bar": "met", "least_change_taken_as_resolved": "12%"}, "Young's modulus": {"bar": "missed, with an error in a change of 21% (23% among films), against a bar of 11% and 64% for predicting no change", "least_change_taken_as_resolved": "26%"}, "refractive index": {"bar": "missed, with an error in a change of 4.1% among films, against a bar of 3.5% and 19% for predicting no change", "least_change_taken_as_resolved": "7%"}, "dielectric constant κ": {"bar": "missed, with an error in a change of 37% (45% among films), against a bar of 15% and 90% for predicting no change", "least_change_taken_as_resolved": "57%"}, "Tauc gap": {"bar": "missed, with an error in a change of 23%, against a bar of 9% and 39% for predicting no change", "least_change_taken_as_resolved": "26%"}, "mean bond length": {"bar": "missed, with an error in a change of 2.7% among films, against a bar of 2% and 22% for predicting no change", "least_change_taken_as_resolved": "4%"}, "mean coordination number": {"bar": "missed, with an error in a change of 13% (15% among films), against a bar of 10% and 69% for predicting no change", "least_change_taken_as_resolved": "17%"}}}, "atoms_in_the_cell": {"O": 67, "Si": 33, "Zn": 1}, "density_g_per_cm3": 2.215, "youngs_modulus_gpa": 65.001, "mean_coordination": 4.0, "mean_bond_length_angstrom": 1.63, "formation_energy_ev_per_atom": -2.933, "bulk_modulus_gpa": 36.637, "shear_modulus_gpa": 26.987, "failures": [], "structure_from_the_learned_potential": {"cubic_cell_side_angstrom": 11.617, "positions_angstrom": {"O": [[1.625, 8.824, 8.057], [0.555, 3.132, 6.014], [8.373, 5.703, 4.979], [7.552, 3.022, 5.788], [7.842, 1.995, 8.138], [7.643, 5.932, 10.096], [3.385, 5.607, 11.091], [1.844, 10.766, 3.543], [9.4, 7.817, 10.709], [0.023, 9.762, 9.906], [7.588, 6.466, 2.611], [5.954, 7.107, 4.54], [8.387, 10.57, 3.498], [7.621, 3.027, 0.945], [4.657, 8.338, 6.479], [8.617, 0.674, 1.172], [6.313, 10.324, 0.747], [10.871, 5.454, 5.792], [2.271, 8.584, 10.61], [3.547, 11.581, 8.586], [3.284, 3.358, 10.378], [5.512, 1.289, 0.98], [6.221, 0.022, 8.964], [11.598, 8.5, 0.485], [0.812, 4.48, 10.69], [11.272, 0.992, 3.771], [9.21, 5.725, 0.628], [10.93, 0.723, 11.393], [4.208, 9.255, 4.043], [0.952, 11.361, 8.089], [3.998, 10.926, 1.96], [1.443, 0.712, 5.609], [6.548, 2.179, 10.344], [9.46, 10.175, 0.209], [0.335, 4.602, 8.074], [3.158, 2.613, 5.491], [9.758, 3.481, 7.189], [8.591, 0.465, 10.144], [3.988, 0.223, 4.459], [5.36, 4.857, 9.321], [9.248, 8.738, 5.262], [1.361, 10.721, 0.343], [5.011, 9.383, 8.91], [4.403, 11.15, 10.919], [3.271, 2.258, 2.907], [9.366, 8.098, 1.72], [6.595, 9.567, 5.207], [2.263, 4.017, 1.204], [5.488, 2.21, 4.402], [5.379, 3.934, 0.215], [6.182, 7.038, 8.183], [10.15, 5.929, 3.116], [10.217, 5.512, 9.784], [3.587, 7.229, 8.645], [0.804, 3.216, 3.144], [8.902, 10.945, 6.038], [6.416, 4.506, 3.887], [10.085, 2.577, 2.021], [10.729, 9.521, 7.476], [7.828, 2.172, 3.352], [1.399, 1.551, 1.186], [1.009, 6.699, 9.39], [1.665, 1.056, 10.229], [7.473, 4.665, 7.809], [2.109, 2.027, 7.821], [11.424, 10.33, 5.101], [10.077, 3.573, 4.325]], "Si": [[6.227, 2.562, 0.257], [10.968, 2.562, 3.391], [3.496, 10.646, 3.484], [9.099, 6.222, 10.7], [4.814, 10.927, 9.365], [2.177, 7.781, 9.179], [6.853, 3.006, 4.354], [5.335, 8.561, 5.028], [0.685, 11.51, 4.451], [11.161, 4.156, 6.752], [1.808, 2.145, 6.244], [2.11, 0.696, 8.722], [10.17, 9.881, 6.015], [7.311, 1.134, 9.38], [0.42, 9.869, 8.337], [4.491, 4.472, 10.592], [0.171, 5.339, 9.478], [8.542, 2.136, 1.914], [0.98, 9.374, 11.176], [9.092, 6.528, 2.036], [8.132, 9.96, 4.925], [3.955, 1.832, 4.315], [7.036, 5.991, 4.059], [9.867, 5.197, 4.542], [6.687, 5.635, 8.824], [4.886, 8.019, 8.048], [0.928, 0.622, 11.59], [1.959, 2.743, 2.119], [2.3, 4.359, 11.261], [9.991, 8.66, 0.337], [8.153, 3.299, 7.244], [5.065, 11.311, 0.78], [9.437, 0.137, 11.469]], "Zn": [[7.643, 10.381, 1.918]]}}, "structure_relaxed_by_dft": {"cubic_cell_side_angstrom": 11.567, "positions_angstrom": {"O": [[1.631, 8.781, 8.039], [0.586, 3.165, 5.966], [8.318, 5.676, 4.964], [7.553, 2.989, 5.751], [7.832, 1.991, 8.101], [7.587, 5.889, 10.065], [3.36, 5.597, 11.016], [1.805, 10.71, 3.508], [9.347, 7.785, 10.655], [0.035, 9.72, 9.887], [7.533, 6.424, 2.597], [5.89, 7.05, 4.528], [8.33, 10.587, 3.504], [7.611, 3.05, 0.912], [4.6, 8.296, 6.456], [8.603, 0.693, 1.151], [6.316, 10.292, 0.729], [10.83, 5.468, 5.778], [2.291, 8.559, 10.593], [3.517, 11.495, 8.513], [3.258, 3.328, 10.346], [5.505, 1.299, 0.999], [6.187, 0.017, 8.885], [11.549, 8.429, 0.499], [0.788, 4.445, 10.68], [11.196, 0.994, 3.736], [9.178, 5.699, 0.631], [10.895, 0.752, 11.312], [4.149, 9.181, 4.008], [0.911, 11.311, 8.036], [3.984, 10.884, 1.948], [1.435, 0.736, 5.557], [6.511, 2.155, 10.295], [9.439, 10.142, 0.216], [0.371, 4.601, 8.05], [3.188, 2.607, 5.477], [9.752, 3.469, 7.157], [8.551, 0.442, 10.08], [3.949, 0.185, 4.461], [5.333, 4.805, 9.244], [9.182, 8.697, 5.219], [1.328, 10.677, 0.395], [4.986, 9.318, 8.893], [4.391, 11.128, 10.865], [3.277, 2.226, 2.9], [9.287, 8.083, 1.715], [6.533, 9.514, 5.173], [2.29, 4.034, 1.23], [5.505, 2.124, 4.376], [5.353, 3.938, 0.206], [6.164, 7.003, 8.131], [10.109, 5.935, 3.113], [10.156, 5.473, 9.732], [3.569, 7.162, 8.622], [0.824, 3.217, 3.163], [8.826, 10.881, 6.064], [6.368, 4.457, 3.871], [10.073, 2.626, 1.984], [10.668, 9.424, 7.461], [7.829, 2.169, 3.312], [1.395, 1.582, 1.176], [0.984, 6.687, 9.412], [1.688, 1.02, 10.186], [7.467, 4.65, 7.755], [2.093, 2.023, 7.787], [11.348, 10.306, 5.107], [10.033, 3.575, 4.315]], "Si": [[6.205, 2.568, 0.252], [10.927, 2.575, 3.375], [3.458, 10.581, 3.458], [9.047, 6.188, 10.653], [4.787, 10.872, 9.312], [2.175, 7.74, 9.17], [6.842, 2.964, 4.327], [5.274, 8.507, 5.002], [0.658, 11.465, 4.425], [11.143, 4.168, 6.727], [1.818, 2.159, 6.207], [2.091, 0.676, 8.665], [10.1, 9.82, 6.011], [7.276, 1.122, 9.321], [0.409, 9.812, 8.308], [4.463, 4.454, 10.525], [0.165, 5.312, 9.461], [8.536, 2.16, 1.875], [0.985, 9.326, 11.164], [9.039, 6.508, 2.033], [8.068, 9.931, 4.914], [3.962, 1.795, 4.304], [6.978, 5.947, 4.043], [9.822, 5.199, 4.534], [6.662, 5.598, 8.77], [4.855, 7.966, 8.017], [0.936, 0.629, 11.547], [1.972, 2.75, 2.128], [2.286, 4.346, 11.23], [9.944, 8.62, 0.335], [8.149, 3.283, 7.202], [5.059, 11.273, 0.777], [9.414, 0.147, 11.399]], "Zn": [[7.67, 10.356, 1.885]]}}, "run_times": ["melt and quench on the learned potential PET-MAD-S 1.6 (with VASP's single points, to correct its pressure), 6 runs (100 to 101 atoms): 3,277 to 8,249 s each on 4 vCPUs (AMD EPYC, Intel Xeon).", "r²SCAN+rVV10 relaxation in VASP, 6 runs (100 to 101 atoms): 782 to 1,248 s each on 16 vCPUs (AMD EPYC, Intel Xeon).", "r²SCAN response to a field in VASP, 4 runs (100 to 101 atoms): 673 to 1,471 s each on 16 vCPUs (AMD EPYC, Intel Xeon).", "r²SCAN response to a field in VASP (again, by damped steps, as the Born charges had missed their sum rule), 2 runs (100 to 101 atoms): 1,385 to 2,430 s each on 16 vCPUs (AMD EPYC).", "r²SCAN+rVV10 force constants in VASP, 4 runs (100 to 101 atoms): 1,100 to 1,558 s each on 16 vCPUs (AMD EPYC).", "r²SCAN+rVV10 elastic constants in VASP, 6 runs (100 to 101 atoms): 1,368 to 2,342 s each on 16 vCPUs (AMD EPYC, Intel Xeon).", "HSE06 levels in VASP, 4 runs (100 to 101 atoms): 155 to 209 s each on 16 vCPUs (AMD EPYC, Intel Xeon).", "r²SCAN optical spectrum in VASP, 4 runs (100 to 101 atoms): 340 to 589 s each on 16 vCPUs (AMD EPYC, Intel Xeon)."]}